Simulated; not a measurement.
{"formula": "CaPd3Te", "space_group": "P2_1/m", "property": "relaxed structure and formation energy", "method": {"name": "r²SCAN", "program": "dft", "known_error": "On compounds other than oxides and halides in our tests, it missed measured formation enthalpies by 0.06 eV per atom and volumes by 1.6% on average. Its competing phases and elements may have used any of our builds. Put on one zero, their energies agreed within 0.13 meV per atom in nine of ten, but about one magnetic run in fifty ended in another state."}, "notes": ["The values with spin–orbit coupling rest on a further run, with no atom moved. All the others leave it out.", "The hull is built from a list of measured and predicted phases of these elements, in the same method. Most of those were relaxed by a learned potential and then loosely by DFT, which in a few left the potential's cell as it was.", "In our tests the cohesive energies of 22 transition metals missed by 0.4 eV per atom on average, and a compound carries its elements' errors in proportion.", "The states at the Fermi level are averaged over about 0.1 eV.", "A label such as Pd1 counts that element's sites, in the structure's order.", "The formation energy is relative to fcc Ca, fcc Pd (ferromagnetic in r²SCAN, unlike the real metal; the moments lower that metal by about 10 meV per Pd atom) and trigonal Te.", "Our list of phases has no other structure of this formula, so none was compared."], "values": {"formation_energy_eV_per_atom": -0.607, "energy_above_hull_meV_per_atom": 163, "cohesive_energy_eV_per_atom": 3.94, "band_gap_eV": 0.0, "states_at_fermi_level_per_eV_per_atom": 0.43, "unenhanced_sommerfeld_coefficient_mJ_per_K2_per_mol_of_atoms": 1.01, "density_g_per_cm3": 8.2, "volume_Å3_per_atom": 19.73, "magnetic_order": "none", "formation_energy_with_spin_orbit_eV_per_atom": -0.598, "band_gap_with_spin_orbit_eV": 0.0, "states_at_fermi_level_with_spin_orbit_per_eV_per_atom": 0.43, "dimensions_of_bonding": 3, "is_polar": false, "nearest_neighbours_Å": {"Pd–Te": 2.61, "Ca–Pd": 2.86}, "neighbours": {"Ca": "10 Pd at 2.86 to 3.59 Å and 4 Te (2 at 3.16, 1 at 3.63 and 1 at 3.66 Å)", "Pd1": "1 Te at 2.61 Å, 6 Pd (2 at 2.76, 2 at 2.77 and 2 at 3.21 Å) and 4 Ca (1 at 2.86, 1 at 2.89 and 2 at 3.32 Å)", "Pd2": "3 Te (1 at 2.64, 1 at 2.85 and 1 at 3.06 Å), 5 Pd at 2.76 to 2.98 Å and 3 Ca (1 at 3.10, 1 at 3.22 and 1 at 3.59 Å)", "Te": "7 Pd at 2.61 to 3.06 Å and 4 Ca (2 at 3.16, 1 at 3.63 and 1 at 3.66 Å)"}, "shortest_distances_of_other_pairs_Å": {"Ca–Ca": 3.92}, "lowest_mixture_of_other_formulas": [{"formula": "Pd", "share_of_atoms": 0.6}, {"formula": "CaTe", "space_group": "Fm-3m", "share_of_atoms": 0.4, "formation_energy_eV_per_atom": -1.925, "structure_is_from": "the Materials Project"}], "energy_above_that_mixture_meV_per_atom": 163}, "structure": {"cell": {"a": 5.156, "b": 5.841, "c": 6.598, "beta": 96.88}, "sites": [["Ca", "2e", 0.1563, 0.25, 0.1715], ["Pd", "2e", 0.6234, 0.25, 0.9771], ["Pd", "4f", 0.3338, 0.005, 0.6686], ["Te", "2e", 0.8532, 0.25, 0.6455]], "relaxed_in": "r²SCAN", "before_relaxation": {"source": "a calculated one from the Alexandria database", "space_group": "P2_1/m", "cell": {"a": 5.222, "b": 5.872, "c": 6.608, "beta": 96.83}, "sites": [["Ca", "2e", 0.1586, 0.25, 0.1718], ["Pd", "2e", 0.6242, 0.25, 0.9749], ["Pd", "4f", 0.3316, 0.0046, 0.6656], ["Te", "2e", 0.8632, 0.25, 0.6467]]}}, "notes_on_the_results": {"notes": ["DFT reaches this structure both by itself and after a learned potential has taken the relaxation's first steps. No distortion of lower symmetry was looked for, except any that an order of spins or orbitals brings, so the crystal may be unstable against one.", "Through its 4 Te, Ca shares edges with 4 Ca and 4 Pd, and corners with 4 Ca (Ca–Te–Ca 130 to 135°) and 20 Pd. Through its 1 Te, Pd1 shares corners with 4 Ca and 6 Pd (Pd–Te–Pd 58 to 120°). Through its 3 Te, Pd2 shares edges with 2 Ca and 3 Pd, and corners with 8 Ca and 12 Pd (Pd–Te–Pd 58 to 174°).", "No lower state came from starting with parallel spins."]}, "run_times": {"relaxation_and_ground_state": ["The learned potential PET-MAD, first guess at the structure, which DFT may not use (10 atoms): 10 s on 4 vCPUs (Intel Xeon).", "r²SCAN single point, 3 runs (10 atoms): from 14 s (160 k-points, light settings) to 18 s (48 k-points, spin-polarised) on 4 vCPUs (Intel Xeon), summing to 49 s.", "r²SCAN single point, 3 runs (10 atoms): from 15 s (160 k-points, spin-polarised, light settings) to 17 s (450 k-points) on 16 vCPUs (Intel Xeon), summing to 49 s.", "r²SCAN relaxation, 2 runs (10 atoms): 12 s (72 k-points, 4 steps) and 41 s (200 k-points, 9 steps) on 16 vCPUs (Intel Xeon).", "r²SCAN single point with band energies (10 atoms, 224 k-points, bands at 333 k-points): 27 s on 16 vCPUs (Intel Xeon).", "r²SCAN single point with density of states (10 atoms, 96 k-points, 768-point k-mesh for the density of states): 14 s on 16 vCPUs (Intel Xeon).", "r²SCAN+SOC single point with density of states (10 atoms, 96 k-points, 768-point k-mesh for the density of states): 53 s on 16 vCPUs (Intel Xeon).", "Together these used 56 vCPU-minutes."]}}